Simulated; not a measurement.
{"subject": "Diffusion of Nb along the coincidence interface of Cu(111) with β-Si3N4(0001)", "series": ["Solutes and the host's own atoms diffusing along the coincidence interface of Cu(111) with β-Si3N4(0001), in which the moving element changes", "Diffusion of Nb along interfaces of Cu (fcc), in which the liner or cap changes"], "method": "Plane-wave PAW r²SCAN, at a cutoff of 510 eV, with no spin–orbit coupling, zero-point energy, tunnelling or entropy. The periodic cell has 116 sites and one defect, 7.6 Å from its images. Its size is fixed, as are the atoms at its second interface, 14.0 Å away through the Cu and 11.9 Å on the other side. The perfect crystal's cell has 108 sites, and meshes that are about as dense. A learned potential proposed the defect's forms and the hops between them, some of several atoms at once, from 4.5 Å into the Cu, where heights are negative, to 1.0 Å beyond the interface. The guest wasn't tried on the sites of the Si3N4 or inside that, where it may lie lower. An optimiser of ours then relaxed on r²SCAN's forces the forms that might be lowest, and the forms and saddles of the lowest routes, aiming at 0.03 eV/Å, on 6 k-points and with a Gaussian smearing of 0.25 eV. It passed by those of the host's hops that the potential, corrected by the case's DFT results, put about 0.3 eV or more under their route's top. Hops in which atoms pass from site to site in a ring round the cell were left out. Each relaxed hop was traced from end to end, in steps that move no atom by more than about 1 Å, so a short one may have no points but its ends and its top. No frequencies were calculated. Each energy is a single point on 42 k-points, with a search for lower electronic states, extrapolated from a smearing of 0.15 eV. There the program solves a few k-points and interpolates to the rest, and the search's trials take a coarser mesh. The other methods are such single points on r²SCAN's deciding structures, on 42 k-points, scaled to their own volume of Cu: PBEsol (480 eV, lengths × 0.9964) and RPBE (480 eV, lengths × 1.0269). Lengths, charges and moments are r²SCAN's. A route is a chain of hops that carries Nb on without end, at least partly along the named direction, and its migration barrier is its highest point over that defect's lowest form. A guest and its vacancy or extra atom travel together, within about half the cell's width, so routes on which they part are left out. Each activation energy counts from the lowest state in its own cell, so where the interface binds the mover it can have a higher one than the crystal and still carry more. An activation energy adds the cost of forming that defect from the lowest state of Nb in the same cell, with the host's atoms taken from or given to the perfect crystal.", "known_errors": "In random cases without a gap, a second search, twice as hard and on another potential, changed the easiest direction's value by 0.03 eV on average (2% of the mean value), and by over 0.1 eV in 4 of 32, and the other direction's by 0.02 eV on average (1% of the mean value), and by over 0.1 eV in 3 of 32. In tests, mostly of metals' grain boundaries, a new search in a cell of about twice the area changed the easiest direction's value by 0.15 eV on average (8% of the mean value), and by over 0.1 eV in 7 of 12, and the other direction's by 0.13 eV on average (6% of the mean value), and by over 0.1 eV in 3 of 11. One ordered boundary or interface at 0 K isn't a real one, which is more disordered and has many routes.", "lab_check": "This sort missed its lab check, of activation energies along wires' interfaces. Differences between liners or caps were off by 0.39 eV, or 128% of their measured size. Real liners and caps are often amorphous, and ours are crystals.", "clean_interface": {"method": "r²SCAN", "surface_cells_of_wire_and_partner": [9, 1], "angle_between_their_shortest_lattice_vectors_deg": 0.0, "wire_strain_percent": 0, "partner_principal_strains_percent": [-0.3, -0.3], "wire_thickness_A": 14.0, "partner_thickness_A": 11.8, "wire_atoms_in_a_full_layer": 9, "wire_atoms_added_at_the_interface": -3, "wires_outer_layers": [{"atoms": 6, "spacing_from_the_partners_first_layer_A": 1.36}], "pairs_across_the_interface": {"Cu-N": {"shortest_A": 2.0, "within_2.44_A": {"pairs_per_nm2": 12.0, "mean_A": 2.01}}, "Cu-Si": {"shortest_A": 2.43, "within_2.92_A": {"pairs_per_nm2": 12.0, "mean_A": 2.51}}}, "work_of_parting_one_layer_within_the_wire_J_m2": 2.68, "found_by": "learned potentials' searches over translations and the number of the wire's atoms, with the lowest forms relaxed in r²SCAN. The orientation and termination were chosen, and the interface was kept sharp."}, "doubts": ["Some of these results are doubtful; see the notes after them."], "in_the_perfect_crystal": [{"defect": "Nb on a site", "searched": {"PET-MAD": {"starts": 5, "forms": 1}, "r²SCAN": {"forms": 1}}, "forms": [{"form": "A", "Nb": {"neighbours_A": {"Cu": [2.59, 2.6, 2.6, 2.6, 2.6, 2.6, 2.6, 2.6, 2.6, 2.6, 2.6, 2.6]}, "next_atom_beyond_those_A": 3.57, "Voronoi_volume_A3": 12.4, "from_the_nearest_Cu_site_A": 0.0, "Bader_charge_e": 1.1, "moment_muB": 0.0}, "over_the_lowest_form_eV": {"r²SCAN": 0.0}}], "lowest_form_over_the_lowest_state_of_Nb_here_eV": {"r²SCAN": 0.0, "PBEsol": 0.0, "RPBE": 0.0}}, {"defect": "Nb in place of Cu, with one Cu vacancy", "searched": {"PET-MAD": {"starts": 20, "forms": 6, "paths": 27}, "r²SCAN": {"forms": 9, "paths": 2, "further_tops_looked_at": 2}}, "forms": [{"form": "A", "Nb": {"neighbours_A": {"Cu": [2.55, 2.55, 2.55, 2.55, 2.59, 2.59, 2.65, 2.65, 2.65, 2.65, 2.7]}, "next_atom_beyond_those_A": 3.37, "Voronoi_volume_A3": 13.7, "from_the_nearest_Cu_site_A": 0.19, "Bader_charge_e": 1.12, "moment_muB": 0.0}, "emptiest_Cu_site_before_it_was_emptied": {"neighbours_A": {"Cu": [2.53, 2.53, 2.53, 2.53, 2.53, 2.53, 2.53, 2.53, 2.53, 2.53, 2.53, 2.53]}, "next_atom_beyond_those_A": 3.58, "Voronoi_volume_A3": 11.4}, "nearest_atom_to_that_site_now_A": 2.34, "Nb_to_that_A": 2.34, "over_the_lowest_form_eV": {"r²SCAN": 0.0}}, {"form": "B", "Nb": {"neighbours_A": {"Cu": [2.59, 2.59, 2.59, 2.59, 2.6, 2.6, 2.6, 2.6, 2.6, 2.6, 2.61, 2.61]}, "next_atom_beyond_those_A": 3.55, "Voronoi_volume_A3": 12.4, "from_the_nearest_Cu_site_A": 0.02, "Bader_charge_e": 1.1, "moment_muB": 0.0}, "emptiest_Cu_site_before_it_was_emptied": {"neighbours_A": {"Cu": [2.53, 2.53, 2.53, 2.53, 2.53, 2.53, 2.53, 2.53, 2.53, 2.53, 2.53, 2.53]}, "next_atom_beyond_those_A": 3.58, "Voronoi_volume_A3": 11.4}, "nearest_atom_to_that_site_now_A": 2.45, "Nb_to_that_A": 4.36, "over_the_lowest_form_eV": {"r²SCAN": 0.03}}, {"form": "C", "Nb": {"neighbours_A": {"Cu": [2.59, 2.59, 2.6, 2.6, 2.6, 2.6, 2.6, 2.6, 2.6, 2.6, 2.6, 2.61]}, "next_atom_beyond_those_A": 3.56, "Voronoi_volume_A3": 12.4, "from_the_nearest_Cu_site_A": 0.01, "Bader_charge_e": 1.1, "moment_muB": 0.0}, "emptiest_Cu_site_before_it_was_emptied": {"neighbours_A": {"Cu": [2.53, 2.53, 2.53, 2.53, 2.53, 2.53, 2.53, 2.53, 2.53, 2.53, 2.53, 2.53]}, "next_atom_beyond_those_A": 3.58, "Voronoi_volume_A3": 11.4}, "nearest_atom_to_that_site_now_A": 2.48, "Nb_to_that_A": 6.68, "over_the_lowest_form_eV": {"r²SCAN": 0.04}}, {"form": "D", "Nb": {"neighbours_A": {"Cu": [2.59, 2.59, 2.59, 2.59, 2.59, 2.59, 2.59, 2.59, 2.59, 2.59, 2.59, 2.6]}, "next_atom_beyond_those_A": 3.56, "Voronoi_volume_A3": 12.3, "from_the_nearest_Cu_site_A": 0.0, "Bader_charge_e": 1.09, "moment_muB": 0.0}, "emptiest_Cu_site_before_it_was_emptied": {"neighbours_A": {"Cu": [2.53, 2.53, 2.53, 2.53, 2.53, 2.53, 2.53, 2.53, 2.53, 2.53, 2.53, 2.53]}, "next_atom_beyond_those_A": 3.58, "Voronoi_volume_A3": 11.4}, "nearest_atom_to_that_site_now_A": 2.48, "Nb_to_that_A": 3.58, "over_the_lowest_form_eV": {"r²SCAN": 0.12}}], "lowest_form_over_the_lowest_state_of_Nb_here_eV": {"r²SCAN": 1.08, "PBEsol": 1.19, "RPBE": 0.96}, "main_hops": [{"hop": 1, "between_forms": ["A", "A"], "atoms_that_move_A": [["Nb", 2.15]], "Nb_at_the_top": {"neighbours_A": {"Cu": [2.45, 2.45, 2.45, 2.45, 2.76, 2.77, 2.77, 2.77]}, "next_atom_beyond_those_A": 3.27, "Voronoi_volume_A3": 15.2, "Bader_charge_e": 1.15, "moment_muB": 0.0}, "top_over_its_two_ends_eV": {"r²SCAN": [0.59, 0.59]}, "top_over_the_lowest_form_eV": {"r²SCAN": 0.59}}, {"hop": 2, "between_forms": ["A", "B"], "atoms_that_move_A": [["Cu", 2.43]], "Cu_at_the_top": {"neighbours_A": {"Cu": [2.34, 2.34, 2.34, 2.34]}, "next_atom_beyond_those_A": 2.68, "Voronoi_volume_A3": 14.4, "Bader_charge_e": 0.05, "moment_muB": 0.0}, "top_over_its_two_ends_eV": {"r²SCAN": [0.7, 0.67]}, "top_over_the_lowest_form_eV": {"r²SCAN": 0.7}}], "lowest_route_in_any_direction": {"hops_in_a_repeat": 7, "repeat_A": 2.53, "highest_hop": 2, "migration_barrier_eV": {"r²SCAN": 0.7, "PBEsol": 0.71, "RPBE": 0.63}}}, {"defect": "Nb as an interstitial, or on a site beside an interstitial Cu atom", "not_calculated": "The learned potential put this defect's forms, and any routes that it found, over 1 eV above another's."}], "at_the_interface": [{"defect": "Nb on a site", "searched": {"PET-MAD": {"starts": 21, "forms": 5}, "r²SCAN": {"forms": 1}}, "forms": [{"form": "A", "Nb": {"height_A": -0.21, "neighbours_A": {"N": [2.11, 2.29, 2.44], "Cu": [2.57, 2.6, 2.67], "Si": [2.61]}, "next_atom_beyond_those_A": 2.76, "Voronoi_volume_A3": 12.7, "from_the_nearest_Cu_site_A": 0.74, "Bader_charge_e": 1.46, "moment_muB": -0.0}, "over_the_lowest_form_eV": {"r²SCAN": 0.0}}]}, {"defect": "Nb in place of Cu, with one Cu vacancy", "searched": {"PET-MAD": {"starts": 102, "forms": 70, "paths": 273}, "r²SCAN": {"forms": 15, "paths": 16, "further_tops_looked_at": 11}}, "forms": [{"form": "A", "Nb": {"height_A": -0.23, "neighbours_A": {"N": [2.13, 2.17]}, "next_atom_beyond_those_A": 2.41, "Voronoi_volume_A3": 13.6, "from_the_nearest_Cu_site_A": 0.88, "Bader_charge_e": 1.57, "moment_muB": 0.0}, "emptiest_Cu_site_before_it_was_emptied": {"height_A": -0.68, "neighbours_A": {"N": [2.01]}, "next_atom_beyond_those_A": 2.46, "Voronoi_volume_A3": 12.8}, "nearest_atom_to_that_site_now_A": 1.91, "Nb_to_that_A": 1.99, "over_the_lowest_form_eV": {"r²SCAN": 0.0}}, {"form": "B", "Nb": {"height_A": -0.52, "neighbours_A": {"N": [2.11, 2.36], "Cu": [2.57, 2.62, 2.66, 2.66, 2.73, 2.74, 2.82], "Si": [2.59, 2.83]}, "next_atom_beyond_those_A": 3.34, "Voronoi_volume_A3": 13.9, "from_the_nearest_Cu_site_A": 0.58, "Bader_charge_e": 1.48, "moment_muB": 0.0}, "emptiest_Cu_site_before_it_was_emptied": {"height_A": -0.68, "neighbours_A": {"N": [2.01]}, "next_atom_beyond_those_A": 2.46, "Voronoi_volume_A3": 12.8}, "nearest_atom_to_that_site_now_A": 1.81, "Nb_to_that_A": 3.99, "over_the_lowest_form_eV": {"r²SCAN": 0.38}}, {"form": "C", "Nb": {"height_A": -0.93, "neighbours_A": {"N": [2.05]}, "next_atom_beyond_those_A": 2.54, "Voronoi_volume_A3": 14.8, "from_the_nearest_Cu_site_A": 0.27, "Bader_charge_e": 1.32, "moment_muB": 0.0}, "emptiest_Cu_site_before_it_was_emptied": {"height_A": -2.68, "neighbours_A": {"Cu": [2.41, 2.51, 2.51, 2.53, 2.54, 2.55, 2.55, 2.56, 2.56, 2.56, 2.56]}, "next_atom_beyond_those_A": 3.48, "Voronoi_volume_A3": 12.3}, "nearest_atom_to_that_site_now_A": 2.19, "Nb_to_that_A": 2.19, "over_the_lowest_form_eV": {"r²SCAN": 0.84}}, {"form": "D", "Nb": {"height_A": -0.42, "neighbours_A": {"N": [2.13, 2.25]}, "next_atom_beyond_those_A": 2.55, "Voronoi_volume_A3": 14.6, "from_the_nearest_Cu_site_A": 0.79, "Bader_charge_e": 1.5, "moment_muB": 0.0}, "emptiest_Cu_site_before_it_was_emptied": {"height_A": -2.71, "neighbours_A": {"Cu": [2.5, 2.5, 2.51, 2.51, 2.52, 2.53, 2.53, 2.54, 2.54, 2.55, 2.55, 2.56]}, "next_atom_beyond_those_A": 3.55, "Voronoi_volume_A3": 11.4}, "nearest_atom_to_that_site_now_A": 1.91, "Nb_to_that_A": 3.86, "host_atoms_well_off_their_sites": 1, "over_the_lowest_form_eV": {"r²SCAN": 1.27}}], "lowest_form_over_the_lowest_state_of_Nb_here_eV": {"r²SCAN": 0.0, "PBEsol": 0.0}, "main_hops": [{"hop": 1, "between_forms": ["D", "B"], "atoms_that_move_A": [["Cu", 1.71], ["Cu", 1.67], ["Nb", 1.36]], "Nb_at_the_top": {"height_A": -0.39, "neighbours_A": {"N": [2.15, 2.2]}, "next_atom_beyond_those_A": 2.52, "Voronoi_volume_A3": 15.0, "Bader_charge_e": 1.52, "moment_muB": 0.0}, "top_over_its_two_ends_eV": {"r²SCAN": [0.11, 0.99]}, "top_over_the_lowest_form_eV": {"r²SCAN": 1.37}}, {"hop": 2, "between_forms": ["one that isn't listed", "one that isn't listed"], "atoms_that_move_A": [["Cu", 2.44]], "Cu_at_the_top": {"height_A": -2.68, "neighbours_A": {"Cu": [2.31, 2.38, 2.41, 2.59, 2.72, 2.73], "Nb": [2.65]}, "next_atom_beyond_those_A": 3.16, "Voronoi_volume_A3": 15.8, "Bader_charge_e": -0.01, "moment_muB": 0.0}, "top_over_the_lowest_form_eV": {"r²SCAN": 1.45}}, {"hop": 3, "between_forms": ["C", "D"], "atoms_that_move_A": [["Cu", 2.09], ["Cu", 0.94], ["Nb", 0.82]], "Nb_at_the_top": {"height_A": -0.91, "neighbours_A": {"N": [2.08]}, "next_atom_beyond_those_A": 2.52, "Voronoi_volume_A3": 14.1, "Bader_charge_e": 1.32, "moment_muB": 0.0}, "top_over_its_two_ends_eV": {"r²SCAN": [0.64, 0.22]}, "top_over_the_lowest_form_eV": {"r²SCAN": 1.49}}], "lowest_route_along_[-101]": {"hops_in_a_repeat": 15, "repeat_A": {"[-101]": 3.79, "[1-21]": 6.57}, "highest_hop": 3, "migration_barrier_eV": {"r²SCAN": 1.49, "PBEsol": 1.67}}, "lowest_route_along_[1-21]": {"hops_in_a_repeat": 15, "repeat_A": {"[-101]": 3.79, "[1-21]": 6.57}, "highest_hop": 3, "migration_barrier_eV": {"r²SCAN": 1.49, "PBEsol": 1.67}}}, {"defect": "Nb as an interstitial, or on a site beside an interstitial Cu atom", "searched": {"PET-MAD": {"starts": 166, "forms": 37, "paths": 403}, "r²SCAN": {"forms": 9, "paths": 6, "further_tops_looked_at": 4}}, "forms": [{"form": "A", "Nb": {"height_A": -0.34, "neighbours_A": {"N": [2.13, 2.45, 2.57], "Cu": [2.57, 2.65, 2.72, 2.76, 2.77, 2.81], "Si": [2.63]}, "next_atom_beyond_those_A": 2.9, "Voronoi_volume_A3": 13.4, "from_the_nearest_Cu_site_A": 0.6, "Bader_charge_e": 1.38, "moment_muB": 0.78}, "Cu_atom_farthest_off_a_site": {"height_A": -1.16, "neighbours_A": {"N": [1.97], "Cu": [2.29, 2.35, 2.37, 2.62, 2.72], "Si": [2.49, 2.61, 2.76]}, "next_atom_beyond_those_A": 3.18, "Voronoi_volume_A3": 12.9, "from_the_nearest_Cu_site_A": 2.03}, "Nb_to_that_A": 3.18, "host_atoms_well_off_their_sites": 1, "over_the_lowest_form_eV": {"r²SCAN": 0.0}}, {"form": "B", "Nb": {"height_A": -0.2, "neighbours_A": {"N": [2.12, 2.26, 2.46], "Cu": [2.58, 2.67, 2.67], "Si": [2.61]}, "next_atom_beyond_those_A": 2.76, "Voronoi_volume_A3": 12.9, "from_the_nearest_Cu_site_A": 0.76, "Bader_charge_e": 1.46, "moment_muB": 0.21}, "Cu_atom_farthest_off_a_site": {"height_A": -1.19, "neighbours_A": {"N": [2.02], "Cu": [2.27, 2.32, 2.49, 2.54, 2.61, 2.66], "Si": [2.33]}, "next_atom_beyond_those_A": 2.75, "Voronoi_volume_A3": 12.1, "from_the_nearest_Cu_site_A": 1.85}, "Nb_to_that_A": 4.06, "host_atoms_well_off_their_sites": 1, "over_the_lowest_form_eV": {"r²SCAN": 0.05}}, {"form": "C", "Nb": {"height_A": 1.29, "neighbours_A": {"N": [2.38, 2.38, 2.38, 2.45, 2.45, 2.45], "Cu": [2.63, 2.63, 2.63], "Si": [2.77, 2.77, 2.77, 2.85, 2.85, 2.85]}, "next_atom_beyond_those_A": 3.39, "Voronoi_volume_A3": 12.8, "from_the_nearest_Cu_site_A": 2.46, "Bader_charge_e": 1.48, "moment_muB": 0.91}, "over_the_lowest_form_eV": {"r²SCAN": 0.06}}, {"form": "D", "Nb": {"height_A": -0.71, "neighbours_A": {"N": [1.87, 2.22]}, "next_atom_beyond_those_A": 2.47, "Voronoi_volume_A3": 12.5, "from_the_nearest_Cu_site_A": 1.79, "Bader_charge_e": 1.6, "moment_muB": 0.0}, "host_atoms_well_off_their_sites": 4, "over_the_lowest_form_eV": {"r²SCAN": 0.6}}], "main_hops": [{"hop": 1, "between_forms": ["D", "A"], "atoms_that_move_A": [["Cu", 2.41], ["Nb", 2.31], ["Cu", 1.09], ["Si", 1.05]], "Nb_at_the_top": {"height_A": -0.72, "neighbours_A": {"N": [1.87]}, "next_atom_beyond_those_A": 2.25, "Voronoi_volume_A3": 13.3, "Bader_charge_e": 1.55, "moment_muB": 0.0}, "top_over_its_two_ends_eV": {"r²SCAN": [0.66, 1.26]}, "top_over_the_lowest_form_eV": {"r²SCAN": 1.26}}], "lowest_route_along_[-101]": {"highest_hop": 1, "migration_barrier_eV": {"r²SCAN": 1.26, "PBEsol": 1.46, "RPBE": 0.65}}, "lowest_route_along_[1-21]": {"highest_hop": 1, "migration_barrier_eV": {"r²SCAN": 1.26, "PBEsol": 1.46, "RPBE": 0.65}}}], "result": {"in the perfect crystal": {"carried_in_r²SCAN_by": "Nb in place of Cu, with one Cu vacancy", "activation_energy_eV": {"r²SCAN": 1.78, "PBEsol": 1.9, "RPBE": 1.59}}, "along [-101]": {"carried_in_r²SCAN_by": "Nb in place of Cu, with one Cu vacancy", "activation_energy_eV": {"r²SCAN": 1.49, "PBEsol": 1.67}}, "along [1-21]": {"carried_in_r²SCAN_by": "Nb in place of Cu, with one Cu vacancy", "activation_energy_eV": {"r²SCAN": 1.49, "PBEsol": 1.67}}, "segregation_energy_eV_negative_if_bound": {"r²SCAN": -0.74, "PBEsol": -0.68}, "easiest_top_over_the_lowest_state_in_the_perfect_crystal_eV": {"r²SCAN": 0.74, "PBEsol": 0.99}, "easiest_direction_less_the_perfect_crystal_eV": {"r²SCAN": -0.29, "PBEsol": -0.22}, "agreement": "The methods agree on the sign. In r²SCAN and PBEsol the activation energy is lower along the interface. They span 0.07 eV, or 24% of the largest.", "with_the_segregation_energy_counted": {"about": "That difference plus the segregation energy is the change in the activation energy of the flux of Nb, while it's dilute and in equilibrium with the perfect crystal. A strongly bound one soon fills its sites, and then gains less.", "easiest_direction_less_the_perfect_crystal_eV": {"r²SCAN": -1.04, "PBEsol": -0.91}, "agreement": "The methods agree on the sign. In r²SCAN and PBEsol that flux has a lower activation energy along the interface. They span 0.13 eV, or 12% of the largest."}, "log10_rates": {"about": "The common logarithm of (kT/h) exp(−E/kT), per second, with that activation energy as E. The prefactor is assumed, and entropies and correlation are left out, so it may be off by a few powers of ten.", "at_100_C": {"easiest direction": {"r²SCAN": -7.2, "PBEsol": -9.7, "spread": 2.5}, "perfect crystal": {"r²SCAN": -11.2, "PBEsol": -12.8, "RPBE": -8.6, "spread": 4.2}}, "at_400_C": {"easiest direction": {"r²SCAN": 2.0, "PBEsol": 0.6, "spread": 1.4}, "perfect crystal": {"r²SCAN": -0.2, "PBEsol": -1.1, "RPBE": 1.2, "spread": 2.3}}}}, "structures": {"of": "Nb in place of Cu, with one Cu vacancy, at the interface, relaxed in r²SCAN", "cell_A": [[7.5849, 0.0, 0.0], [-3.7924, 6.5687, 0.0], [0.0, 0.0, 25.8632]], "interface_at_z_A": 12.93, "symbols": "Si Si Si N N N N Si Si Si N N N N Cu Cu Cu Cu Cu Cu Cu Cu Cu Si Si Si N N N N Si Si Si N N N N Si Si Si N N N N Si Si Si N N N N Si Si Si N N N N Si Si Si N N N N Cu Cu Cu Cu Cu Cu Cu Cu Cu Cu Cu Cu Cu Cu Cu Cu Cu Cu Cu Cu Cu Cu Cu Cu Cu Cu Cu Cu Cu Cu Cu Cu Cu Cu Cu Cu Cu Cu Cu Cu Cu Cu Cu Cu Cu Cu Cu Cu Cu Nb", "lowest_form_A": [[0.22, 2.67, 22.4], [1.38, 5.42, 22.4], [-1.58, 5.06, 22.4], [0.01, 4.39, 22.44], [6.22, 1.98, 22.35], [2.78, 4.4, 22.35], [2.4, 0.21, 22.35], [3.6, 3.95, 23.8], [2.38, 1.15, 23.8], [5.42, 1.49, 23.8], [3.8, 2.2, 23.8], [-2.41, 4.61, 23.84], [1.02, 2.18, 23.84], [1.41, 6.37, 23.84], [2.53, 3.04, 25.83], [1.3, 5.21, 25.47], [3.7, 0.68, 25.83], [5.16, 2.87, 25.83], [3.75, 5.14, 25.85], [6.37, 0.77, 25.85], [0.07, 2.86, 25.47], [-1.35, 5.09, 25.47], [1.28, 0.68, 25.85], [0.34, 2.76, 13.59], [1.45, 5.48, 13.53], [-1.63, 5.19, 13.53], [-0.0, 4.5, 13.45], [6.34, 2.04, 13.61], [2.68, 4.22, 13.67], [2.47, 0.39, 13.6], [3.64, 3.97, 15.09], [2.42, 1.19, 15.16], [5.48, 1.52, 15.01], [3.84, 2.23, 14.89], [-2.4, 4.73, 15.07], [1.05, 2.22, 15.15], [1.47, 6.38, 15.07], [0.21, 2.7, 16.57], [1.42, 5.44, 16.52], [-1.56, 5.1, 16.55], [0.02, 4.42, 16.51], [6.2, 2.0, 16.53], [2.82, 4.41, 16.55], [2.44, 0.25, 16.58], [3.62, 3.94, 18.0], [2.42, 1.2, 18.03], [5.39, 1.52, 17.99], [3.81, 2.22, 17.96], [-2.39, 4.64, 18.0], [1.01, 2.2, 18.02], [1.44, 6.37, 17.99], [0.21, 2.68, 19.48], [1.4, 5.43, 19.46], [-1.57, 5.08, 19.47], [0.02, 4.4, 19.46], [6.21, 1.98, 19.45], [2.8, 4.42, 19.45], [2.4, 0.24, 19.46], [3.61, 3.92, 20.91], [2.41, 1.18, 20.92], [5.38, 1.51, 20.91], [3.8, 2.2, 20.92], [-2.4, 4.62, 20.91], [1.01, 2.19, 20.92], [1.42, 6.36, 20.92], [3.78, 2.17, 1.98], [2.48, 4.39, 1.97], [1.25, 6.54, 1.95], [-1.23, 2.19, 1.98], [-2.52, 4.36, 1.96], [-0.0, -0.01, 2.01], [1.26, 2.19, 1.95], [-0.0, 4.36, 1.67], [-1.27, 6.51, 1.97], [5.04, 1.42, 4.02], [3.77, 3.62, 4.02], [2.5, 5.8, 4.03], [-0.01, 1.43, 4.04], [-1.27, 3.63, 3.99], [-2.54, 5.8, 4.04], [2.51, 1.42, 4.03], [1.23, 3.63, 3.99], [-0.01, 5.78, 3.98], [-0.03, 2.88, 6.08], [-1.29, 5.05, 6.08], [1.23, 0.68, 6.1], [2.49, 2.87, 6.08], [1.24, 5.06, 6.09], [3.76, 0.66, 6.07], [5.02, 2.87, 6.07], [3.76, 5.06, 6.08], [6.29, 0.67, 6.08], [1.21, 2.12, 8.15], [-0.01, 4.32, 8.15], [2.48, -0.08, 8.15], [3.73, 2.11, 8.13], [2.5, 4.3, 8.19], [5.02, -0.07, 8.16], [6.26, 2.1, 8.12], [-2.59, 4.31, 8.12], [-0.05, -0.08, 8.16], [2.44, 1.34, 10.21], [1.23, 3.54, 10.29], [-0.04, 5.76, 10.22], [4.95, 1.38, 10.22], [3.73, 3.48, 10.28], [2.46, 5.72, 10.27], [-0.1, 1.4, 10.21], [-1.28, 3.59, 10.07], [-2.58, 5.71, 10.18], [6.14, 0.54, 12.2], [5.38, 2.96, 12.15], [3.93, 4.94, 12.23], [1.06, 0.59, 12.17], [2.84, 2.33, 12.7]], "top_of_the_easiest_route_A": [[0.22, 2.67, 22.4], [1.38, 5.42, 22.4], [-1.58, 5.06, 22.4], [0.01, 4.39, 22.44], [6.22, 1.98, 22.35], [2.78, 4.4, 22.35], [2.4, 0.21, 22.35], [3.6, 3.95, 23.8], [2.38, 1.15, 23.8], [5.42, 1.49, 23.8], [3.8, 2.2, 23.8], [-2.41, 4.61, 23.84], [1.02, 2.18, 23.84], [1.41, 6.37, 23.84], [2.53, 3.04, 25.83], [1.3, 5.21, 25.47], [3.7, 0.68, 25.83], [5.16, 2.87, 25.83], [3.75, 5.14, 25.85], [6.37, 0.77, 25.85], [0.07, 2.86, 25.47], [-1.35, 5.09, 25.47], [1.28, 0.68, 25.85], [0.32, 2.55, 13.61], [1.34, 5.43, 13.64], [-1.56, 4.94, 13.63], [0.05, 4.27, 13.55], [6.29, 1.8, 13.64], [2.82, 4.5, 13.62], [2.5, 0.11, 13.65], [3.63, 3.92, 15.06], [2.46, 1.1, 15.07], [5.39, 1.46, 15.1], [3.82, 2.19, 14.97], [-2.36, 4.56, 15.14], [1.06, 2.12, 15.12], [1.36, 6.32, 15.15], [0.23, 2.62, 16.56], [1.41, 5.37, 16.58], [-1.54, 5.04, 16.58], [0.03, 4.34, 16.55], [6.23, 1.92, 16.54], [2.82, 4.38, 16.54], [2.43, 0.19, 16.56], [3.62, 3.89, 18.0], [2.43, 1.14, 18.0], [5.4, 1.48, 18.0], [3.82, 2.17, 17.98], [-2.39, 4.6, 18.02], [1.03, 2.15, 18.02], [1.43, 6.33, 18.02], [0.22, 2.66, 19.47], [1.4, 5.4, 19.48], [-1.57, 5.05, 19.48], [0.02, 4.37, 19.48], [6.22, 1.95, 19.46], [2.8, 4.38, 19.45], [2.41, 0.21, 19.47], [3.61, 3.9, 20.91], [2.42, 1.16, 20.91], [5.39, 1.5, 20.91], [3.8, 2.19, 20.93], [-2.4, 4.61, 20.93], [1.02, 2.18, 20.93], [1.42, 6.35, 20.92], [3.77, 2.24, 1.98], [2.47, 4.46, 1.95], [1.24, 6.61, 1.95], [-1.24, 2.25, 1.97], [-2.53, 4.42, 1.95], [-0.02, 0.04, 2.01], [1.24, 2.25, 1.94], [-0.02, 4.43, 1.66], [-1.29, 6.57, 1.96], [5.02, 1.55, 4.01], [3.74, 3.75, 4.0], [2.47, 5.93, 4.03], [-0.04, 1.55, 4.03], [-1.29, 3.75, 3.98], [-2.57, 5.92, 4.03], [2.47, 1.53, 4.0], [1.19, 3.75, 3.95], [-0.05, 5.91, 3.97], [-0.07, 3.05, 6.07], [-1.34, 5.23, 6.09], [1.18, 0.84, 6.09], [2.44, 3.03, 6.0], [1.15, 5.24, 6.04], [3.72, 0.85, 6.05], [4.99, 3.06, 6.06], [3.72, 5.24, 6.08], [6.26, 0.86, 6.1], [1.19, 2.33, 8.09], [-0.14, 4.55, 8.16], [2.47, 0.18, 8.14], [3.71, 2.38, 8.07], [2.36, 4.5, 7.99], [5.0, 0.17, 8.13], [6.22, 2.38, 8.14], [-2.68, 4.56, 8.18], [-0.12, 0.13, 8.22], [2.54, 1.8, 10.15], [1.09, 3.85, 10.16], [0.07, 6.04, 10.16], [4.96, 1.71, 10.18], [3.15, 4.93, 10.13], [-0.07, 1.77, 10.15], [-1.46, 3.95, 10.26], [-2.46, 6.2, 10.21], [2.58, 3.22, 12.09], [5.24, 2.91, 12.3], [4.25, 5.05, 12.2], [1.35, 1.02, 12.22], [3.78, 0.7, 12.23], [6.39, 0.51, 12.02]]}, "notes_on_the_results": {"doubts": ["For Nb in place of Cu, with one Cu vacancy, at the interface: in this narrow cell it can travel through its periodic image, by a closed row of displaced atoms or by leaving a part of itself behind, which is no lone defect's route. Such forms, and the hops whose proposed paths do so, were set aside. ", "For Nb as an interstitial, or on a site beside an interstitial Cu atom, at the interface: its highest hop along [-101] moves 4 atoms at once, by 6.9 Å in all, in a cell only 7.6 Å wide, so its barrier may depend on that width.", "For Nb as an interstitial, or on a site beside an interstitial Cu atom, at the interface: its highest hop along [1-21] moves 4 atoms at once, by 6.9 Å in all, in a cell only 7.6 Å wide, so its barrier may depend on that width.", "In RPBE, no value that counts from the lowest state at the interface is given. Another form or spin state lies over 0.05 eV below r²SCAN's lowest there, in that method."]}, "run_times": ["search for forms and paths on the learned potential PET-MAD, 27 runs (107 to 117 atoms): 2 to 3,282 s each on 8 vCPUs (AMD EPYC, Intel Xeon).", "search for forms and paths on the learned potential PET-MAD, 3 runs (115 to 117 atoms): 366 to 2,193 s each on 16 vCPUs (AMD EPYC, Intel Xeon).", "force constants on the learned potential PET-MAD, from which DFT's optimiser starts, 19 runs (115 to 117 atoms): 32 to 204 s each on 8 vCPUs (AMD EPYC, Intel Xeon).", "r²SCAN relaxations of forms, paths and saddles in the DFT code, 28 runs (115 to 117 atoms): 11 to 316 s each on one H100.", "r²SCAN single point, with a search for lower electronic states, in the DFT code, 21 runs (107 to 117 atoms): 25 to 49 s each on one H100.", "PBEsol stresses of the perfect crystal, for its lattice, in the DFT code (1 atoms): 4 s on 16 vCPUs (AMD EPYC).", "PBEsol single point, with a search for lower electronic states, in the DFT code, 12 runs (107 to 117 atoms): 20 to 34 s each on one H100.", "RPBE stresses of the perfect crystal, for its lattice, in the DFT code (1 atoms): 5 s on 16 vCPUs (AMD EPYC).", "RPBE single point, with a search for lower electronic states, in the DFT code, 12 runs (107 to 117 atoms): 21 to 40 s each on one H100.", "r²SCAN single point, with a search for lower electronic states, in the DFT code (116 atoms): 39 s on one H200.", "PBEsol single point, with a search for lower electronic states, in the DFT code (116 atoms): 24 s on one H200.", "RPBE single point, with a search for lower electronic states, in the DFT code (116 atoms): 19 s on one H200.", "r²SCAN relaxations of forms, paths and saddles in the DFT code, 12 runs (107 to 108 atoms): 292 to 774 s each on 16 vCPUs (AMD EPYC 9755, Intel Xeon 6975P-C)."]}